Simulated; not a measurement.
{"formula": "EuPt2H6", "space_group": "P4/mmm", "property": "plasma frequency and Fermi velocity", "method": {"name": "r²SCAN", "program": "The DFT code and BoltzTraP2 26.3.1", "known_error": "In our tests on 28 metals, its plasma frequencies missed the measured ones by 13% in the median and were mostly too high, most of all in the magnets Fe and FeSn, at 1.7 and 2.6 times the measured."}, "notes": ["BoltzTraP2 interpolated the bands from 1724 irreducible k-points. The sums over the Fermi surface are at 300 K, without spin–orbit coupling. The plasma frequency is Drude's, unscreened. All electrons are taken to have one mean free path λ, which isn't calculated. Correlations that make electrons heavier are left out.", "These are the figures of the magnetic order that is given, and can change much with that order.", "The remaining notes are on the crystal's structure and ground state.", "r²SCAN puts Eu's filled 4f levels too high, which narrows the gap of a compound of divalent Eu or closes it, and its volume can be 5% too small.", "r²SCAN can choose the wrong magnetic order in a metal."], "structure": {"cell": {"a": 3.666, "c": 7.076}, "sites": [["Eu", "1a", 0, 0, 0], ["Pt", "2h", 0.5, 0.5, 0.2579], ["H", "1c", 0.5, 0.5, 0], ["H", "1d", 0.5, 0.5, 0.5], ["H", "4i", 0, 0.5, 0.2646]], "relaxed_in": "r²SCAN", "starting_structure": "a calculated one, made by putting other elements into a structure from the Materials Project or the Crystallography Open Database and relaxing it with the learned potential PET-OMat"}, "values": {"plasma_frequency_eV": 5.47, "rms_fermi_velocity_1e5_m_per_s": 6.88, "resistivity_times_mean_free_path_1e-16_ohm_m2": 12.2, "lowest_plasma_frequency_eV": 5.02, "highest_plasma_frequency_eV": 5.68, "resistivity_times_mean_free_path_along_best_axis_1e-16_ohm_m2": 11.9, "resistivity_times_mean_free_path_along_worst_axis_1e-16_ohm_m2": 13.0}, "ground_state": {"method": "r²SCAN", "program": "dft", "energy_above_hull_meV_per_atom": 61, "magnetic_order": "antiferromagnetic"}, "notes_on_the_results": {"notes": ["The plasma frequency is 5.68 eV in the ab plane and 5.02 along c, with a root mean square of 5.47. On their own k-mesh, these sums have 0.26 states per eV and atom at the Fermi level.", "The resistivity times λ is 11.9 × 10⁻¹⁶ Ω m² in the ab plane and 13.0 along c, with a harmonic mean of 12.2.", "The remaining notes are on the crystal's structure and ground state.", "Spin–orbit coupling takes the ground state's density of states at the Fermi level from 0.27 to 0.34 per eV per atom."]}, "run_times": {"this_property": ["r²SCAN single point with band energies, 12 runs (18 atoms, 512 k-points, spin-polarised): from 9 s (bands at 46 k-points) to 27 s (bands at 320 k-points) on 16 vCPUs (AMD EPYC), summing to 3.8 min.", "BoltzTraP2, band interpolation and Boltzmann transport, 5 runs (18 atoms, 24 bands): from 38 s (46 irreducible k-points) to 70 s (1,724 irreducible k-points) on 4 vCPUs (Intel Xeon), summing to 4.4 min.", "Together these used 79 vCPU-minutes."]}}